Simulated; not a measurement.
{"series": "Dopants on 2.08% of the Si sites of Si₃Ge (7.5×10²⁰ cm⁻³)", "what_changes": "the dopant", "about": "These values are gathered from the members' own records, and the series may have further members that aren't given here. A pair of members is compared in the methods that have both. The methods disagree on it if two put it in opposite orders, each by more than any stated margin, and it's otherwise too close to tell if one is within that margin. Signs are counted likewise. A percentage is null where the mean size is within the margin. Agreement between methods doesn't show that they're right.", "quantities": [{"quantity": "free electrons for each dopant, with holes negative", "methods_and_checks": ["Plane-wave PAW calculations in VASP 6.6.1 (our patched build) of ordered supercells with the undoped lattice, on r²SCAN's structures (with rVV10 in a layered host), with no spin–orbit coupling. Our own script unfolds their bands onto the host's."], "agreement": {"margin": 0.15, "all methods": {"on_each_pair's_order": {"agree": 133, "disagree": 0, "too_close_to_tell": 38}}, "r²SCAN against HSE06": {"on_each_pair's_order": {"agree": 133, "disagree": 0, "too_close_to_tell": 38}, "mean_difference": 0.0, "mean_absolute_difference_as_percent_of_the_mean_size": 0.0}, "TASK against HSE06": {"on_each_pair's_order": {"agree": 133, "disagree": 0, "too_close_to_tell": 38}, "mean_difference": 0.0, "mean_absolute_difference_as_percent_of_the_mean_size": 0.0}, "LAK against HSE06": {"on_each_pair's_order": {"agree": 116, "disagree": 0, "too_close_to_tell": 37}, "mean_difference": 0.0, "mean_absolute_difference_as_percent_of_the_mean_size": 0.0}}}, {"quantity": "the gap between the cell's own filled and empty bands, at the undoped lattice, in eV", "methods_and_checks": ["Plane-wave PAW calculations in VASP 6.6.1 (our patched build) of ordered supercells with the undoped lattice, on r²SCAN's structures (with rVV10 in a layered host), with no spin–orbit coupling. Our own script unfolds their bands onto the host's. It's over the k-points that were run, and counts the dopant's own bands. It's negative where they overlap, and isn't given where the carriers are clearly free or a band is partly filled."], "agreement": {"margin": 0.01, "all methods": {"on_each_pair's_order": {"agree": 19, "disagree": 2}}, "r²SCAN against HSE06": {"on_each_pair's_order": {"agree": 19, "disagree": 2}, "mean_difference": -0.39, "mean_absolute_difference_as_percent_of_the_mean_size": 46.8}, "TASK against HSE06": {"on_each_pair's_order": {"agree": 19, "disagree": 2}, "mean_difference": -0.263, "mean_absolute_difference_as_percent_of_the_mean_size": 31.6}, "LAK against HSE06": {"on_each_pair's_order": {"agree": 19, "disagree": 2}, "mean_difference": -0.082, "mean_absolute_difference_as_percent_of_the_mean_size": 12.2}}}, {"quantity": "the change in the gap between the host's band edges, at the undoped lattice, in eV", "methods_and_checks": ["Plane-wave PAW calculations in VASP 6.6.1 (our patched build) of ordered supercells with the undoped lattice, on r²SCAN's structures (with rVV10 in a layered host), with no spin–orbit coupling. Our own script unfolds their bands onto the host's. None of these functionals has the carriers' dynamical screening, which narrows a real doped crystal's gap, and only the hybrid has part of their exchange. The gap's narrowing by carriers missed our check: for Si in β-Ga₂O₃ and Zn in GaAs, HSE06 gave only about 12% of that inferred from measurements, and the meta-GGAs about 5%. For 11 isovalent dopants in tetrahedral hosts and In₂O₃, HSE06's change of gap, with the lattice free, always had the measured sign, and a median error of 0.02 eV, or 18% (15 to 34% in the meta-GGAs). It missed our check on the differences between one host's dopants. The array's shape matters. For 147 dopants in two shapes of cell, scaled to one concentration, r²SCAN's change of gap differed by a median of 0.012 eV (28% of it), and for one in ten by over 0.04 eV, or more than its own size. The edges are the host's own, at Γ and at M, and each is the mean of any states that the dopant splits, at one k-point of the cell. Its own states, a split-off one or another valley may lie further into the gap."], "agreement": {"margin": 0.01, "all methods": {"on_each_pair's_order": {"agree": 166, "disagree": 5, "too_close_to_tell": 19}}, "r²SCAN against HSE06": {"on_each_pair's_order": {"agree": 169, "disagree": 4, "too_close_to_tell": 17}, "mean_difference": 0.033, "mean_absolute_difference_as_percent_of_the_mean_size": 37.7}, "TASK against HSE06": {"on_each_pair's_order": {"agree": 171, "disagree": 0, "too_close_to_tell": 19}, "mean_difference": 0.0221, "mean_absolute_difference_as_percent_of_the_mean_size": 25.9}, "LAK against HSE06": {"on_each_pair's_order": {"agree": 148, "disagree": 3, "too_close_to_tell": 20}, "mean_difference": 0.0141, "mean_absolute_difference_as_percent_of_the_mean_size": 26.5}}}, {"quantity": "the change in the gap once the lattice is free, in eV", "methods_and_checks": ["Plane-wave PAW calculations in VASP 6.6.1 (our patched build) of ordered supercells with the undoped lattice, on r²SCAN's structures (with rVV10 in a layered host), with no spin–orbit coupling. Our own script unfolds their bands onto the host's. None of these functionals has the carriers' dynamical screening, which narrows a real doped crystal's gap, and only the hybrid has part of their exchange. The gap's narrowing by carriers missed our check: for Si in β-Ga₂O₃ and Zn in GaAs, HSE06 gave only about 12% of that inferred from measurements, and the meta-GGAs about 5%. For 11 isovalent dopants in tetrahedral hosts and In₂O₃, HSE06's change of gap, with the lattice free, always had the measured sign, and a median error of 0.02 eV, or 18% (15 to 34% in the meta-GGAs). It missed our check on the differences between one host's dopants. The array's shape matters. For 147 dopants in two shapes of cell, scaled to one concentration, r²SCAN's change of gap differed by a median of 0.012 eV (28% of it), and for one in ten by over 0.04 eV, or more than its own size. The edges are the host's own, at Γ and at M, and each is the mean of any states that the dopant splits, at one k-point of the cell. Its own states, a split-off one or another valley may lie further into the gap. To that is added the undoped host's change of gap, in r²SCAN, under the strain that would free the doped cell."], "agreement": {"margin": 0.01, "all methods": {"on_each_pair's_order": {"agree": 163, "disagree": 3, "too_close_to_tell": 24}}, "r²SCAN against HSE06": {"on_each_pair's_order": {"agree": 169, "disagree": 2, "too_close_to_tell": 19}, "mean_difference": 0.0331, "mean_absolute_difference_as_percent_of_the_mean_size": 38.3}, "TASK against HSE06": {"on_each_pair's_order": {"agree": 171, "disagree": 0, "too_close_to_tell": 19}, "mean_difference": 0.0224, "mean_absolute_difference_as_percent_of_the_mean_size": 26.5}, "LAK against HSE06": {"on_each_pair's_order": {"agree": 146, "disagree": 3, "too_close_to_tell": 22}, "mean_difference": 0.0141, "mean_absolute_difference_as_percent_of_the_mean_size": 27.0}}}, {"quantity": "the Fermi level's depth into the valence band, in eV", "methods_and_checks": ["Plane-wave PAW calculations in VASP 6.6.1 (our patched build) of ordered supercells with the undoped lattice, on r²SCAN's structures (with rVV10 in a layered host), with no spin–orbit coupling. Our own script unfolds their bands onto the host's. The rise of the absorption edge, or of the Fermi level over the valence edge, missed our check: for 10 donors in oxides and GaN, HSE06's was always above the measured one, by a median of 0.24 eV, or 82%, and the meta-GGAs' by 0.23 to 0.29 eV. It had the right order in 39 of the 41 pairs of one lab's samples that differ by over 0.05 eV. Between two shapes of cell, for 120 donors and acceptors in r²SCAN, the dopant's effect on the Fermi level differed by a median of 0.006 eV (2% of its depth), and for one in ten by over 0.04 eV (9%). Its effect on the mass differed by under 4% of the mass for nine in ten."], "agreement": {"margin": 0.03, "all methods": {"on_each_pair's_order": {"agree": 15, "disagree": 0, "too_close_to_tell": 6}}, "TASK against r²SCAN": {"on_each_pair's_order": {"agree": 15, "disagree": 0, "too_close_to_tell": 6}, "mean_difference": 0.0331, "mean_absolute_difference_as_percent_of_the_mean_size": 11.4}, "HSE06 against r²SCAN": {"on_each_pair's_order": {"agree": 9, "disagree": 0, "too_close_to_tell": 6}, "mean_difference": 0.0055, "mean_absolute_difference_as_percent_of_the_mean_size": 3.0}, "LAK against r²SCAN": {"on_each_pair's_order": {"agree": 9, "disagree": 0, "too_close_to_tell": 6}, "mean_difference": -0.0152, "mean_absolute_difference_as_percent_of_the_mean_size": 5.4}}}, {"quantity": "the holes' optical mass, in free electron masses", "methods_and_checks": ["Plane-wave PAW calculations in VASP 6.6.1 (our patched build) of ordered supercells with the undoped lattice, on r²SCAN's structures (with rVV10 in a layered host), with no spin–orbit coupling. Our own script unfolds their bands onto the host's. The masses missed our check against measured plasma energies: for 10 pairs of host and dopant, HSE06's median error was 32%, and the meta-GGAs' 19 to 34%. In HSE06, Mo in In₂O₃ got no mass, and counts as a miss. P in Ge was within 1%, Sn in In₂O₃ about 10% too light, C in GaAs 45% too heavy, and Nb in SrTiO₃ 65% too light. Two labs' masses for Al in ZnO themselves differ by a factor of 1.8. Between two shapes of cell, for 120 donors and acceptors in r²SCAN, the dopant's effect on the Fermi level differed by a median of 0.006 eV (2% of its depth), and for one in ten by over 0.04 eV (9%). Its effect on the mass differed by under 4% of the mass for nine in ten."], "agreement": {"margin": 0.03, "all methods": {"on_each_pair's_order": {"agree": 8, "disagree": 0, "too_close_to_tell": 13}}, "TASK against r²SCAN": {"on_each_pair's_order": {"agree": 9, "disagree": 0, "too_close_to_tell": 12}, "mean_difference": -0.0287, "mean_absolute_difference_as_percent_of_the_mean_size": 7.9}, "HSE06 against r²SCAN": {"on_each_pair's_order": {"agree": 3, "disagree": 0, "too_close_to_tell": 12}, "mean_difference": -0.002, "mean_absolute_difference_as_percent_of_the_mean_size": 0.6}, "LAK against r²SCAN": {"on_each_pair's_order": {"agree": 4, "disagree": 0, "too_close_to_tell": 11}, "mean_difference": 0.019, "mean_absolute_difference_as_percent_of_the_mean_size": 5.3}}}, {"quantity": "the holes' optical mass over that of the undoped host's rigid bands with as many, less one, in %", "methods_and_checks": ["Plane-wave PAW calculations in VASP 6.6.1 (our patched build) of ordered supercells with the undoped lattice, on r²SCAN's structures (with rVV10 in a layered host), with no spin–orbit coupling. Our own script unfolds their bands onto the host's. Between two shapes of cell, for 120 donors and acceptors in r²SCAN, the dopant's effect on the Fermi level differed by a median of 0.006 eV (2% of its depth), and for one in ten by over 0.04 eV (9%). Its effect on the mass differed by under 4% of the mass for nine in ten."], "agreement": {"margin": 8.0, "all methods": {"on_each_pair's_order": {"agree": 3, "disagree": 0, "too_close_to_tell": 18}}, "TASK against r²SCAN": {"on_each_pair's_order": {"agree": 3, "disagree": 0, "too_close_to_tell": 18}, "mean_difference": 0.143, "mean_absolute_difference_as_percent_of_the_mean_size": null}, "HSE06 against r²SCAN": {"on_each_pair's_order": {"agree": 0, "disagree": 0, "too_close_to_tell": 15}, "mean_difference": -1.83, "mean_absolute_difference_as_percent_of_the_mean_size": null}, "LAK against r²SCAN": {"on_each_pair's_order": {"agree": 0, "disagree": 0, "too_close_to_tell": 15}, "mean_difference": 1.0, "mean_absolute_difference_as_percent_of_the_mean_size": null}}}, {"quantity": "the lattice's mean linear strain over the dopants' density, in Å³", "methods_and_checks": [{"for": ["Be", "B", "C", "N", "O", "Mg", "Al", "Ti", "V", "Mn", "Zn", "Ga", "Cd", "In", "Sn", "Tl", "Pb"], "about": "r²SCAN in VASP 6.6.1 (our patched build): the stress of an ordered supercell, relaxed at the undoped lattice, over the host's stiffness. Against measured lattices, for 17 dopants in Si, Ge, diamond, GaAs, GaSb and two oxides, the median error in the strain over the dopants' density was 0.25 Å³, or 9%, with every sign right, which passed our check. In those oxides, Nb's in SrTiO₃ was 1% too large, and Sn's in In₂O₃ 37% too small. It has no layered host."}, {"for": ["P", "S", "As", "Se", "Sb", "Te", "Bi"], "about": "r²SCAN in VASP 6.6.1 (our patched build): the stress of an ordered supercell, relaxed at the undoped lattice, over the host's stiffness. Against measured lattices, for 17 dopants in Si, Ge, diamond, GaAs, GaSb and two oxides, the median error in the strain over the dopants' density was 0.25 Å³, or 9%, with every sign right, which passed our check. In those oxides, Nb's in SrTiO₃ was 1% too large, and Sn's in In₂O₃ 37% too small. It has no layered host. "}]}, {"quantity": "the scattering potential for holes, in eV Å³", "methods_and_checks": ["Plane-wave PAW calculations in VASP 6.6.1 (our patched build) of ordered supercells with the undoped lattice, on r²SCAN's structures (with rVV10 in a layered host), with no spin–orbit coupling. Our own script unfolds their bands onto the host's. The array folds host states near the valence edge onto each other, and the dopant's self-consistent potential mixes them. The scattering potential is the root-mean-square matrix element between those that first become nearly level, about 0.32 eV from the edge and 0.57 Å⁻¹ apart, times the cell's volume. Where a second band is nearly level at the same wavevector, the mean includes the element with it too, which may be zero by symmetry. In the Born approximation the rate of scattering between them goes as its square. It isn't a mobility, and says nothing of scattering between other states. It's left out where the dopant mixes them strongly with further levels. It hasn't been checked against measurements."], "agreement": {"margin": 10.0, "all methods": {"on_each_pair's_order": {"agree": 9, "disagree": 0, "too_close_to_tell": 1}}, "TASK against r²SCAN": {"on_each_pair's_order": {"agree": 9, "disagree": 0, "too_close_to_tell": 1}, "mean_difference": 6.6, "mean_absolute_difference_as_percent_of_the_mean_size": 7.6}, "HSE06 against r²SCAN": {"on_each_pair's_order": {"agree": 5, "disagree": 0, "too_close_to_tell": 1}, "mean_difference": 8.25, "mean_absolute_difference_as_percent_of_the_mean_size": 11.2}, "LAK against r²SCAN": {"on_each_pair's_order": {"agree": 5, "disagree": 0, "too_close_to_tell": 1}, "mean_difference": 7.0, "mean_absolute_difference_as_percent_of_the_mean_size": 9.5}}}, {"quantity": "the scattering potential for electrons, in eV Å³", "methods_and_checks": ["Plane-wave PAW calculations in VASP 6.6.1 (our patched build) of ordered supercells with the undoped lattice, on r²SCAN's structures (with rVV10 in a layered host), with no spin–orbit coupling. Our own script unfolds their bands onto the host's. The array folds host states near the conduction edge onto each other, and the dopant's self-consistent potential mixes them. The scattering potential is the root-mean-square matrix element between those that first become nearly level, about 0.21 eV from the edge and 0.57 Å⁻¹ apart, times the cell's volume. Where a second band is nearly level at the same wavevector, the mean includes the element with it too, which may be zero by symmetry. In the Born approximation the rate of scattering between them goes as its square. It isn't a mobility, and says nothing of scattering between other states. It's left out where the dopant mixes them strongly with further levels. It hasn't been checked against measurements."], "agreement": {"margin": 10.0, "all methods": {"on_each_pair's_order": {"agree": 17, "disagree": 0, "too_close_to_tell": 11}}, "r²SCAN against HSE06": {"on_each_pair's_order": {"agree": 17, "disagree": 0, "too_close_to_tell": 11}, "mean_difference": -0.625, "mean_absolute_difference_as_percent_of_the_mean_size": 10.8}, "TASK against HSE06": {"on_each_pair's_order": {"agree": 18, "disagree": 0, "too_close_to_tell": 10}, "mean_difference": 9.88, "mean_absolute_difference_as_percent_of_the_mean_size": 34.2}, "LAK against HSE06": {"on_each_pair's_order": {"agree": 19, "disagree": 0, "too_close_to_tell": 9}, "mean_difference": 0.875, "mean_absolute_difference_as_percent_of_the_mean_size": 10.0}}}, {"quantity": "the Fermi level's depth into the conduction band, in eV", "methods_and_checks": ["Plane-wave PAW calculations in VASP 6.6.1 (our patched build) of ordered supercells with the undoped lattice, on r²SCAN's structures (with rVV10 in a layered host), with no spin–orbit coupling. Our own script unfolds their bands onto the host's. The rise of the absorption edge, or of the Fermi level over the valence edge, missed our check: for 10 donors in oxides and GaN, HSE06's was always above the measured one, by a median of 0.24 eV, or 82%, and the meta-GGAs' by 0.23 to 0.29 eV. It had the right order in 39 of the 41 pairs of one lab's samples that differ by over 0.05 eV. Between two shapes of cell, for 120 donors and acceptors in r²SCAN, the dopant's effect on the Fermi level differed by a median of 0.006 eV (2% of its depth), and for one in ten by over 0.04 eV (9%). Its effect on the mass differed by under 4% of the mass for nine in ten."], "agreement": {"margin": 0.03, "all methods": {"on_each_pair's_order": {"agree": 2, "disagree": 0, "too_close_to_tell": 4}}, "r²SCAN against HSE06": {"on_each_pair's_order": {"agree": 2, "disagree": 0, "too_close_to_tell": 4}, "mean_difference": -0.00275, "mean_absolute_difference_as_percent_of_the_mean_size": 2.0}, "TASK against HSE06": {"on_each_pair's_order": {"agree": 4, "disagree": 0, "too_close_to_tell": 2}, "mean_difference": 0.0535, "mean_absolute_difference_as_percent_of_the_mean_size": 14.5}, "LAK against HSE06": {"on_each_pair's_order": {"agree": 3, "disagree": 0, "too_close_to_tell": 3}, "mean_difference": -0.0463, "mean_absolute_difference_as_percent_of_the_mean_size": 12.5}}}, {"quantity": "the electrons' optical mass, in free electron masses", "methods_and_checks": ["Plane-wave PAW calculations in VASP 6.6.1 (our patched build) of ordered supercells with the undoped lattice, on r²SCAN's structures (with rVV10 in a layered host), with no spin–orbit coupling. Our own script unfolds their bands onto the host's. The masses missed our check against measured plasma energies: for 10 pairs of host and dopant, HSE06's median error was 32%, and the meta-GGAs' 19 to 34%. In HSE06, Mo in In₂O₃ got no mass, and counts as a miss. P in Ge was within 1%, Sn in In₂O₃ about 10% too light, C in GaAs 45% too heavy, and Nb in SrTiO₃ 65% too light. Two labs' masses for Al in ZnO themselves differ by a factor of 1.8. Between two shapes of cell, for 120 donors and acceptors in r²SCAN, the dopant's effect on the Fermi level differed by a median of 0.006 eV (2% of its depth), and for one in ten by over 0.04 eV (9%). Its effect on the mass differed by under 4% of the mass for nine in ten."], "agreement": {"margin": 0.03, "all methods": {"on_each_pair's_order": {"agree": 0, "disagree": 0, "too_close_to_tell": 6}}, "r²SCAN against HSE06": {"on_each_pair's_order": {"agree": 0, "disagree": 0, "too_close_to_tell": 6}, "mean_difference": 0.0168, "mean_absolute_difference_as_percent_of_the_mean_size": 3.9}, "TASK against HSE06": {"on_each_pair's_order": {"agree": 0, "disagree": 0, "too_close_to_tell": 6}, "mean_difference": 0.0075, "mean_absolute_difference_as_percent_of_the_mean_size": 1.7}, "LAK against HSE06": {"on_each_pair's_order": {"agree": 0, "disagree": 0, "too_close_to_tell": 6}, "mean_difference": 0.0305, "mean_absolute_difference_as_percent_of_the_mean_size": 7.1}}}, {"quantity": "the electrons' optical mass over that of the undoped host's rigid bands with as many, less one, in %", "methods_and_checks": ["Plane-wave PAW calculations in VASP 6.6.1 (our patched build) of ordered supercells with the undoped lattice, on r²SCAN's structures (with rVV10 in a layered host), with no spin–orbit coupling. Our own script unfolds their bands onto the host's. Between two shapes of cell, for 120 donors and acceptors in r²SCAN, the dopant's effect on the Fermi level differed by a median of 0.006 eV (2% of its depth), and for one in ten by over 0.04 eV (9%). Its effect on the mass differed by under 4% of the mass for nine in ten."], "agreement": {"margin": 8.0, "all methods": {"on_each_pair's_order": {"agree": 0, "disagree": 0, "too_close_to_tell": 6}}, "r²SCAN against HSE06": {"on_each_pair's_order": {"agree": 0, "disagree": 0, "too_close_to_tell": 6}, "mean_difference": 1.25, "mean_absolute_difference_as_percent_of_the_mean_size": null}, "TASK against HSE06": {"on_each_pair's_order": {"agree": 0, "disagree": 0, "too_close_to_tell": 6}, "mean_difference": 1.5, "mean_absolute_difference_as_percent_of_the_mean_size": null}, "LAK against HSE06": {"on_each_pair's_order": {"agree": 0, "disagree": 0, "too_close_to_tell": 6}, "mean_difference": 1.75, "mean_absolute_difference_as_percent_of_the_mean_size": null}}}]}